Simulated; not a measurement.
{"formula": "BaAg2MgF6", "space_group": "P2_1/c", "property": "Bader charges", "method": {"name": "r²SCAN, with Bader's analysis of the density", "program": "our DFT code", "known_error": "In our tests on over 100 crystals, our DFT code's and VASP's mean charges of an element differed by 0.01 e in the median, and by about 0.3 e at most, in perchlorates, where our DFT code's match a calculation with all the electrons."}, "notes": ["A Bader charge is not an oxidation state: in a salt it's usually smaller, and in an alloy it also counts how the atoms share the space.", "Our own script averages the atoms' charges, and gives any maximum of the density on a bond between two like atoms of a non-metal or metalloid to those atoms.", "The remaining notes are on the crystal's structure and ground state.", "r²SCAN puts Cu's and Ag's filled d levels too high, so such a compound's gap is typically 1 to 2 eV too narrow, and can close."], "structure": {"cell": {"a": 5.823, "b": 6.224, "c": 10.258, "beta": 125.16}, "sites": [["Ag", "4e", 0.2503, 0.045, 0.7374], ["Ba", "2a", 0, 0, 0], ["Mg", "2d", 0.5, 0, 0.5], ["F", "4e", 0.1666, 0.1056, 0.2892], ["F", "4e", 0.2499, 0.6509, 0.0376], ["F", "4e", 0.4542, 0.2371, 0.1005]], "relaxed_in": "r²SCAN", "starting_structure": "a calculated one from the Alexandria database"}, "values": {"mean_charges_e": {"Ag": 0.76, "Ba": 1.7, "Mg": 1.79, "F": -0.83}, "mean_basin_volumes_Å3": {"Ag": 19.4, "Ba": 24.0, "Mg": 4.5, "F": 14.1}}, "ground_state": {"method": "r²SCAN", "program": "our DFT code", "energy_above_hull_meV_per_atom": 77, "magnetic_order": "none"}, "run_times": {"this_property": ["Our DFT code, r²SCAN single point with Bader charges (20 atoms, 140 k-points): 16 s on 16 vCPUs (AMD EPYC)."]}}